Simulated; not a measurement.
{"property": "energy of a planar fault", "host": "RhAl", "host_structure": "B2", "fault": "antiphase boundary on (1 1 0), with a shift of 1/2[1 -1 1]", "condition": "+3% of normal strain", "series": ["The antiphase boundary on (1 1 0), with a shift of 1/2[1 -1 1] in B2 RhAl, by normal strain"], "definition": "The energy is the excess over the perfect crystal, for each unit of the fault's area. As it relaxed, its two sides moved 0.8 Å sideways from the ideal structure's. The strain lies along the normal, with the plane's lattice held, and the crystal free to shear. Every functional's energy is at r²SCAN's constant normal stress, and counts the work done against that, which is most of the strain's effect, so their agreement on it says little.", "method": "r²SCAN, with plane waves and PAW, in a periodic cell of 22 atoms with no vacuum, and one fault in its 24 Å. Its structure was searched for in the unstrained neutral crystal. The learned potential PET-MAD relaxed 4 shaken starts, and 4 in cells doubled in the plane. r²SCAN relaxed the ideal structure, the potential's lowest and a shake of the best, with the atoms and the cell's third vector free. No atom was added or removed. The best was then shaken and relaxed again with the normal strain, so a quite different form that this favours would be missed. The plane waves faded out smoothly about a cutoff of 450 eV, with Gaussian smearing of 0.2 eV, and energies are taken to zero width. It was relaxed on 14×10×2 (generalised) k-points, and its energy is on 27×19×4 (generalised). The DFT code's search for lower electronic states ran on each final structure, and included magnetic ones. PBEsol, RPBE and LDA repeated it as single points on r²SCAN's structures, at 360, 360 and 360 eV. The structures were scaled by 0.998 for PBEsol, 1.014 for RPBE and 0.990 for LDA, which brings the pure host to that functional's own volume. There is no spin–orbit coupling, and no vibration or temperature. Neighbours are listed out to 3.15 Å, or to 1.22 times the nearest one's distance if that is more.", "known_errors": "This method missed its check against measurements. On 15 faults in eight ordered metals the median error was 41% (57 mJ/m²), 13 were too high, seven of them twofold or more, and only 52 of 75 pairs were in the right order. Cells half as long again moved 14 faults' energies by 1.2 mJ/m² (0.5%) on average, and at most by 9 (2.5%). A search with about three times the starts changed none of 19 boundaries drawn at random. A metal's expansion is an estimate, corrected by the finer mesh's stress and a guessed stiffness, and can differ by 0.05 Å from its relaxed structure's. The effect of strain or of carriers hasn't been checked against measurements.", "fault_energy_mJ_per_m2": {"r2SCAN": 534, "PBEsol": 485, "RPBE": 379, "LDA": 491}, "agreement": "The methods agree on the sign. They span 155, or 33% of their mean size.", "at_the_fault_r2SCAN": {"energy_for_each_cell_of_the_plane_meV": 418.0, "area_of_that_cell_ang2": 12.55, "on_the_coarser_mesh_mJ_per_m2": 548, "expansion_along_the_normal_ang": 0.22, "nearest_inequivalent_atoms": [{"element": "Rh", "height_ang": -3.47, "neighbours_ang": "6 Al at 2.581, 2 Al at 2.718, 1 Rh at 2.971, 2 Rh at 2.979, 1 Rh at 2.997, 1 Rh at 3.013, 1 Rh at 3.072", "bader_charge_e": -2.01}, {"element": "Al", "height_ang": -3.38, "neighbours_ang": "2 Rh at 2.558, 4 Rh at 2.581, 2 Rh at 2.682, 2 Al at 2.979, 1 Al at 2.992, 1 Al at 3.034, 1 Al at 3.050, 1 Al at 3.079", "bader_charge_e": 2.09}, {"element": "Rh", "height_ang": -1.31, "neighbours_ang": "2 Al at 2.558, 2 Al at 2.574, 2 Al at 2.590, 1 Al at 2.632, 1 Rh at 2.971, 2 Rh at 2.979, 1 Rh at 3.072, 2 Rh at 3.089", "bader_charge_e": -2.13}, {"element": "Al", "height_ang": -1.2, "neighbours_ang": "2 Rh at 2.574, 2 Rh at 2.590, 1 Rh at 2.632, 2 Rh at 2.718, 2 Al at 2.912, 2 Al at 2.979, 1 Al at 2.992, 1 Al at 3.079", "bader_charge_e": 1.92}, {"element": "Al", "height_ang": 1.09, "neighbours_ang": "2 Rh at 2.574, 2 Rh at 2.590, 1 Rh at 2.632, 2 Rh at 2.718, 2 Al at 2.912, 2 Al at 2.979, 1 Al at 2.992, 1 Al at 3.079", "bader_charge_e": 1.92}, {"element": "Rh", "height_ang": 1.2, "neighbours_ang": "2 Al at 2.558, 2 Al at 2.574, 2 Al at 2.590, 1 Al at 2.632, 1 Rh at 2.971, 2 Rh at 2.979, 1 Rh at 3.072, 2 Rh at 3.089", "bader_charge_e": -2.13}, {"element": "Al", "height_ang": 3.28, "neighbours_ang": "2 Rh at 2.558, 4 Rh at 2.581, 2 Rh at 2.682, 2 Al at 2.979, 1 Al at 2.992, 1 Al at 3.034, 1 Al at 3.050, 1 Al at 3.079", "bader_charge_e": 2.09}, {"element": "Rh", "height_ang": 3.36, "neighbours_ang": "6 Al at 2.581, 2 Al at 2.718, 1 Rh at 2.971, 2 Rh at 2.979, 1 Rh at 2.997, 1 Rh at 3.013, 1 Rh at 3.072", "bader_charge_e": -2.01}, {"element": "Al", "height_ang": 5.47, "neighbours_ang": "6 Rh at 2.580, 2 Rh at 2.651, 2 Al at 2.979, 1 Al at 3.024, 1 Al at 3.029, 1 Al at 3.034, 1 Al at 3.050", "bader_charge_e": 2.1}]}, "perfect_crystal_r2SCAN": {"space_group": "Pm-3m (221)", "unstrained_cell_to_which_the_indices_refer": {"a_ang": 2.979, "b_ang": 2.979, "c_ang": 2.979, "alpha": 90.0, "beta": 90.0, "gamma": 90.0}, "bulk_modulus_at_fixed_shape_and_sites_GPa": 213, "stress_xx_yy_zz_GPa_tension_positive": [3.8, 3.4, 10.0], "atoms": [{"element": "Rh", "neighbours_ang": "4 Al at 2.580, 4 Al at 2.631, 2 Rh at 2.979, 4 Rh at 3.024", "bader_charge_e": -2.09}, {"element": "Al", "neighbours_ang": "4 Rh at 2.580, 4 Rh at 2.631, 2 Al at 2.979, 4 Al at 3.024", "bader_charge_e": 2.09}]}, "structure_r2SCAN": {"space_group": "C2/m (12)", "cell_ang": [[2.979, 0.0, 0.0], [0.0, 4.213, 0.0], [-1.489, 0.847, 24.086]], "atoms_ang": ["Rh 0.003 1.653 0.937", "Al 1.493 -0.453 0.941", "Rh 0.003 -0.455 3.096", "Al 1.493 1.651 3.116", "Rh 0.003 1.648 5.253", "Al 1.493 -0.459 5.289", "Rh 0.003 -0.470 7.396", "Al 1.493 1.635 7.484", "Rh 0.003 1.564 9.562", "Al 1.493 -0.533 9.669", "Rh 1.493 2.592 12.066", "Al 0.003 0.476 11.958", "Rh 1.493 0.413 14.231", "Al 0.003 2.520 14.144", "Rh 1.493 2.507 16.374", "Al 0.003 0.402 16.339", "Rh 1.493 0.398 18.532", "Al 0.003 2.505 18.512", "Rh 1.493 2.502 20.691", "Al 0.003 0.396 20.687", "Rh 1.493 0.395 22.857", "Al 0.003 2.501 22.857"]}, "run_times": ["r²SCAN relaxation of the perfect crystal, in the DFT code (2 atoms): 13 s on 8 vCPUs (AMD EPYC).", "a search of a boundary's structures on the learned potential PET-MAD (22 atoms): 45 s on 16 vCPUs (AMD EPYC).", "r²SCAN relaxation of a fault, with single points of it and of the perfect crystal, in the DFT code (22 atoms): 514 s on 16 vCPUs (AMD EPYC).", "r²SCAN relaxation of a fault under its strain or carriers, with single points of it and of the perfect crystal, in the DFT code (22 atoms): 1,160 s on 16 vCPUs (Intel Xeon).", "PBEsol search for the perfect crystal's volume, in the DFT code (2 atoms): 5 s on 8 vCPUs (AMD EPYC).", "PBEsol single points on r²SCAN's structures, in the DFT code (22 atoms): 407 s on 16 vCPUs (Intel Xeon).", "RPBE search for the perfect crystal's volume, in the DFT code (2 atoms): 7 s on 8 vCPUs (AMD EPYC).", "RPBE single points on r²SCAN's structures, in the DFT code (22 atoms): 338 s on 16 vCPUs (Intel Xeon).", "LDA search for the perfect crystal's volume, in the DFT code (2 atoms): 5 s on 8 vCPUs (AMD EPYC).", "LDA single points on r²SCAN's structures, in the DFT code (22 atoms): 362 s on 16 vCPUs (Intel Xeon)."]}